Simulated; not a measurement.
{"step": "Co(CO)2* → Co(CO)* + CO*", "covered_by": "AlCl*, 5 in the cell, or 5.5 a nm²", "face": "CoAl(110)", "about": "Part of a network of reactions for the thermal atomic layer deposition of CoAl on itself. The slab was cut from the crystal at rev-vdW-DF2's lattice (a = 2.839 Å), and is 6.2 Å thick, with its lowest 50% of atoms held and Al and Co outermost. It's the face that NiAl and RhAl have lowest in rev-vdW-DF2, and its surface energy is 5% above that of CoAl's own lowest, (210), at the middle of the film's range of chemical potentials. In rev-vdW-DF2's tests of this slab with Cl, CO and an adatom, a finer k-mesh than the energies' moved an energy of adsorption by up to 0.02 eV (0.8%), a wider cell (where the site was the same) by 0.006 eV (0.3%), and more held layers by 0.04 eV (1.9%), where the percentages are of those energies' mean size. The clean slab has no moment in rev-vdW-DF2, but r²SCAN+rVV10 has a magnetic state that is 41 meV an atom lower, which isn't used.", "method": "Plane-wave PAW DFT in our DFT code. rev-vdW-DF2 made the structures and vibrations, from starts that learned potentials proposed, and r²SCAN+rVV10, optB88-vdW and RPBE are single points on those structures. optB88-vdW is close kin to rev-vdW-DF2, so their agreement shows little. RPBE has no dispersion, so it binds large fragments too weakly, to the slab and to each other. A star marks what is adsorbed. Energies are electronic, with no zero-point energy unless they say so. PET-MAD ran with D3 dispersion. The slab is Al32Co32, with its lowest 32 atoms held, in a cell of 0.91 nm² by 25 Å, with a dipole correction. Its k-mesh is 2×2 shifted for structures and 3×3 shifted for energies, which are extrapolated from a Gaussian smearing of 0.2 eV. Each energy had a search for lower electronic states. rev-vdW-DF2's also tested for a magnet, and the other methods have spin only where it found one. In a bond or a structure the slab's atoms are marked (s) and the layer's (l), and z is from the slab's highest atom under the layer alone. Atoms count as bonded within 1.22 times the sum of their covalent radii plus 0.1 Å, and hollows of different stacking aren't told apart. Wavenumbers are with the slab held still, so by the reduced mass the stretch of a bond to one of its atoms is too low, by up to about half where that atom is much the lighter. The layer is held still too, so the stretch of a heavy atom's bond to one of its light atoms can be several times too low. The layer's copies are spectators, and whatever the equation names is added to them. Every structure has that same count, which stay whole on the slab but are arranged anew, and its energy is taken against the layer alone, as its own search arranged it, which needn't be the lowest way. What is added can squeeze the spectators into the rest of a small cell, which can cost more than on a wide face at this coverage. Only a metal atom that is added, bare or in a complex, may bond to spectators, and not if one of its ligands is their like. Any other bond to one counts as another species, and so as another step. Whether such a layer would form, or last at a process's temperature, isn't tested here. Each reactant and product is at its lowest found, in a cell of its own with the whole layer.", "the_layer_alone_in_rev-vdW-DF2": {"copies_by_their_bonds": {"Al to 2 Al and 2 Co": 5}, "contacts_of_bonding_length_between_copies": {"Al–Cl": 4, "Al–Al": 3}}, "search": "The learned potential PET-MAD began 18 scans and 40 guesses with the bonds half made, tried tops in 80 further arrangements of the spectators, and refined the lowest. DFT tried 1 of its lowest paths, and a lower one may exist. Moves between sites, of the spectators too, are taken to be faster than the step.", "known_errors": ["Against 15 barriers of small molecules on Ru, Rh, Ir and NiAl, derived from measurements (three are those of functionals that match molecular beams, one of them RPBE), the mean absolute error was 0.41 eV (46% of the mean size) in rev-vdW-DF2, 0.50 (55%) in r²SCAN+rVV10, 0.35 (39%) in optB88-vdW and 0.16 (18%) in RPBE. On average rev-vdW-DF2 put the 7 from the gas 0.56 eV (77%) too low, the 5 splittings on the surface 0.29 eV (31%) too low and the 3 recombinations 0.28 eV (22%) too high. In rev-vdW-DF2, 29 differences between them of over 0.2 eV (0.87 on average) were 58% off, and 86% had the right sign. So rev-vdW-DF2 missed our pass mark (0.2 eV and 25%, with differences under 50% off and 85% right in sign). RPBE met it. Trends between faces are barely tested. No measured case had a halogen, a precursor or a large ligand, or was on Mo or a silicide.", "In all 26 whole reactions that were checked against tabulated enthalpies (of metal halides, carbonyls and RuO₄), all four methods put the way from the gaseous precursor to the film too far uphill, by a mean 1.6 to 1.9 eV a molecule (47% to 57% of the mean size). Their spread doesn't show this error, and how it's shared among the steps is unknown.", "That check is of clean faces. Among spectators only two values were checked, water's binding among O on Ru and CO's barrier to burning among O on Rh (with 0.44 of a layer, against the measured 0.5), and the mean absolute error was 0.18 eV (20% of the mean size) in rev-vdW-DF2, 0.33 (37%) in r²SCAN+rVV10, 0.18 (21%) in optB88-vdW and 0.27 (30%) in RPBE. These are too few for a pass.", "A lower arrangement may exist. A fragment that is no step's reactant has seldom had such a start.", "Of 161 random states and tops on covered faces, a search twice as long from another seed found one lower by over 0.1 eV for 29 (18%), by 1.12 eV at most, and only a higher one for 25. It found one for 1 of the 2 that had none.", "In 14 random cases with no spin in the narrower cells, VASP's r²SCAN+rVV10 gave the saddles' heights over their two ends within 0.008 eV of this program's on average (1.0% of their mean size), and 0.04 eV at worst."], "outcome": "On the lowest proposed path DFT found no saddle, and its start relaxed straight to the products. The top is no stationary point: DFT relaxed it with its reacting coordinates held where PET-MAD's path was highest, and with springs on any other bond within the adsorbate that was about to part.", "top_above_the_reactants_eV": {"covered": {"r²SCAN+rVV10": -0.07, "optB88-vdW": 0.02, "RPBE": 0.23}, "clean": {"rev-vdW-DF2": 0.57, "r²SCAN+rVV10": 0.49, "optB88-vdW": 0.56, "RPBE": 0.57}}, "top_above_the_products_eV": {"covered": {"r²SCAN+rVV10": 0.29, "optB88-vdW": 0.31, "RPBE": 0.47}, "clean": {"rev-vdW-DF2": 0.42, "optB88-vdW": 0.47, "RPBE": 0.65}}, "reaction_energy_eV": {"covered": {"rev-vdW-DF2": -0.31, "r²SCAN+rVV10": -0.36, "optB88-vdW": -0.28, "RPBE": -0.25, "range": "0.11 eV, 37% of their mean size (0.08 eV without RPBE)", "signs": "agree"}, "clean": {"rev-vdW-DF2": 0.15, "optB88-vdW": 0.09, "RPBE": -0.08}}, "rates": {"about": "By transition-state theory, at kT/h over the highest in free energy of the top and the two sides, with no tunnelling, diffusion or count of equivalent paths. Where two fragments meet, a constant is per site, and is to be multiplied by both coverages. The adsorbate's atoms vibrate harmonically on a rigid slab, with imaginary modes and those under 50 cm⁻¹ raised to that, which understates the entropy of what is loosely bound. They leave out the layer's own vibrations and the entropy of its arrangements.", "°C": [200, 300, 400], "forward": {"rev-vdW-DF2_zero_point_change_to_the_top_eV": -0.01, "rev-vdW-DF2_prefactor_over_the_top_at_300_°C_per_s": "2.4e+12", "log10_rate_constant_per_s": {"rev-vdW-DF2": [12.5, 12.5, 12.5], "r²SCAN+rVV10": [13.0, 13.1, 13.0], "optB88-vdW": [12.2, 12.2, 12.3], "RPBE": [10.0, 10.4, 10.7], "range": [3.0, 2.7, 2.3], "range_without_RPBE": [0.8, 0.9, 0.7]}}, "backward": {"rev-vdW-DF2_zero_point_change_to_the_top_eV": -0.01, "rev-vdW-DF2_prefactor_over_the_top_at_300_°C_per_s": "1.5e+12", "log10_rate_constant_per_s": {"rev-vdW-DF2": [9.1, 9.6, 10.0], "r²SCAN+rVV10": [9.0, 9.8, 10.1], "optB88-vdW": [9.0, 9.6, 10.0], "RPBE": [7.2, 8.1, 8.7], "range": [1.9, 1.7, 1.4], "range_without_RPBE": [0.1, 0.2, 0.1]}}}, "in_rev-vdW-DF2": {"apart": {"Co(CO)2*": "Co to 2 Al and 2 Co; C to 1 Co; Co to a spectator's Al (×2)", "Co(CO)*": "Co to 2 Al and 1 Co; Co to a spectator's Al (×2)", "CO*": "C to 1 Co"}, "along_the_path": {"top": {"eV_against_the_top_on_the_structures_mesh": 0.0, "parting_Co1–O3_Å": 2.59, "bonded": "Co to 2 Al and 1 Co; C to 1 Co; Co to a spectator's Al (×2)"}, "after": {"eV_against_the_top_on_the_structures_mesh": -0.21, "parting_Co1–O3_Å": 3.92, "bonded": "Co to 2 Al and 2 Co; C to 1 Co; Co to a spectator's Al (×2)"}}, "at_the_top": {"bonds_to_the_slab_Å": {"Co1–Al(s)": [2.35, 2.41], "Co1–Co(s)": [2.68], "C2–Co(s)": [1.73]}, "own_bonds_Å": {"C2–O3": 1.17, "Co1–C4": 1.74, "C4–O5": 1.16}, "bader_charge_e": -1.8, "bader_charges_e": {"Co1": -1.07, "C2": 0.73, "O3": -1.13, "C4": 0.78, "O5": -1.11}, "work_function_eV": {"the_layer_alone": 4.91, "with_it": 5.52}, "wavenumbers_cm-1": "59i 66 73 121 130 177 220 369 421 425 435 456 545 1849 1948", "to_the_nearest_spectators_Å": ["Co1–Al(l) 2.36", "Co1–Al(l) 2.44", "O3–Cl(l) 3.20"], "structure_Å": "Co1 0.00 0.00 1.71; C2 2.67 0.90 1.53; O3 2.31 0.72 2.63; C4 -0.83 -0.26 3.22; O5 -1.40 -0.42 4.22; Al(s) -1.08 -1.14 -0.04; Al(s) 0.71 1.23 -0.24; Co(s) 1.46 -1.13 -0.23; Co(s) 3.15 1.15 -0.12; Al(l) 0.74 -2.24 1.75; Al(l) -0.95 2.24 1.84; Cl(l) 0.64 3.31 3.50"}}, "notes": ["Where a top lies below the reactants or the products, the barrier is only the rise to the higher of those."], "doubts": ["Some of these results are doubtful; see the notes after them."], "notes_on_the_results": {"doubts": ["Co(CO)2* on the clean face has a ligand that touches its Co only by another atom than the usual C, which is 2.47 Å away.", "Co(CO)2* on the clean face has a moment, but r²SCAN+rVV10 would make the whole slab a magnet. So that method ran without spin, and its energy includes rev-vdW-DF2's change with spin, of -0.15 eV.", "Co(CO)* on the clean face has a moment, but r²SCAN+rVV10 would make the whole slab a magnet. So that method ran without spin, and its energy includes rev-vdW-DF2's change with spin, of -0.35 eV.", "The clean face's top has a moment, but r²SCAN+rVV10 would make the whole slab a magnet. So that method ran without spin, and its energy includes rev-vdW-DF2's change with spin, of -0.11 eV.", "The clean face's top has a moment in RPBE that differs from rev-vdW-DF2's by over 2 μB, so that energy may include the slab's own magnetism."]}, "run_times": ["a search for a fragment's layers with the learned potential PET-MAD (84 atoms): 1,362 s on 16 vCPUs (AMD EPYC).", "anneals by molecular dynamics, and relaxations with a learned potential, and not DFT (74 atoms): 92 s on one shared H100.", "relaxations with a learned potential, and not DFT (74 atoms): 1 s on one shared H100.", "rev-vdW-DF2 relaxation of a slab in our DFT code, 5 runs (74 atoms): 33 to 104 s each on 16 vCPUs (AMD EPYC).", "rev-vdW-DF2 single point on a slab in our DFT code, with a search for lower electronic states, 4 runs (74 to 79 atoms): 40 to 1,224 s each on 16 vCPUs (AMD EPYC, Intel Xeon).", "a search for a fragment's poses with the learned potential PET-MAD (69 atoms): 762 s on 16 vCPUs (AMD EPYC).", "a search for a step's saddles with the learned potential PET-MAD, 2 runs (69 to 79 atoms): 934 to 2,900 s each on 16 vCPUs (AMD EPYC, Intel Xeon).", "a search for a fragment's poses among spectators with the learned potential PET-MAD (79 atoms): 495 s on 16 vCPUs (AMD EPYC).", "rev-vdW-DF2 search for a saddle and its ends in our DFT code, with the learned potential PET-MAD choosing the steps (79 atoms): 562 s on 16 vCPUs (Intel Xeon).", "r²SCAN+rVV10 single point on a slab in our DFT code, with a search for lower electronic states, 2 runs (74 to 79 atoms): 148 to 210 s each on 16 vCPUs (AMD EPYC, Intel Xeon).", "optB88-vdW single point on a slab in our DFT code, with a search for lower electronic states, 2 runs (74 to 79 atoms): 66 to 68 s each on 16 vCPUs (AMD EPYC, Intel Xeon).", "RPBE single point on a slab in our DFT code, with a search for lower electronic states, 2 runs (74 to 79 atoms): 53 to 54 s each on 16 vCPUs (AMD EPYC, Intel Xeon).", "rev-vdW-DF2 force constants of an adsorbate by finite differences in our DFT code (79 atoms): 299 s on 16 vCPUs (AMD EPYC)."]}